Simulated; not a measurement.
{"formula": "RbK2Mg3H9", "space_group": "R-3m", "property": "effective masses", "method": {"name": "r²SCAN without spin–orbit coupling or phonons, as the bare bands' conductivity masses, averaged over each edge's carriers at 300 K", "program": "The DFT code and BoltzTraP2 26.3.1", "known_error": "In our tests against HSE06 with spin–orbit coupling, r²SCAN's mean masses were 8% off for the electrons of 12 semiconductors and 13% off for the holes of nine, which were mostly too light."}, "notes": ["A carrier's mass is the harmonic mean over directions.", "The distance to the next band is the least at one k-point, among the states within 0.1 eV of the edge.", "Coordinates of k are in the reciprocal axes of the conventional cell.", "The remaining notes are on the crystal's structure and ground state.", "The gap in r²SCAN is typically 20 to 30% too narrow, by our tests."], "values": {"electron_mass_mₑ": 0.43, "electron_masses_by_direction_mₑ": {"in the ab plane": 0.4, "along c": 0.52}, "electron_density_of_states_mass_mₑ": 0.43, "effective_density_of_conduction_states_at_300_K_per_cm3": 7.1e+18, "conduction_bottom_at": "zone-boundary point k = (0, 0, 1.5)", "distance_to_the_next_conduction_band_eV": 1.27, "hole_mass_mₑ": 1.0, "hole_masses_by_direction_mₑ": {"in the ab plane": 1.2, "along c": 0.85}, "hole_density_of_states_mass_mₑ": 2.4, "effective_density_of_valence_states_at_300_K_per_cm3": 9.4e+19, "valence_top_at": "zone-boundary point k = (0.5, 0, 0.5)", "distance_to_the_next_valence_band_eV": 0.53}, "structure": {"cell": {"a": 5.854, "c": 21.869}, "sites": [["Rb", "3a", 0, 0, 0], ["K", "6c", 0, 0, 0.2143], ["Mg", "3b", 0, 0, 0.5], ["Mg", "6c", 0, 0, 0.3789], ["H", "9e", 0.5, 0, 0], ["H", "18h", 0.1461, 0.8539, 0.5584]], "relaxed_in": "r²SCAN", "starting_structure": "a calculated one, made by putting other elements into a structure from the Materials Project or the Crystallography Open Database and relaxing it with the learned potential PET-OMat"}, "ground_state": {"method": "r²SCAN", "program": "dft", "energy_above_hull_meV_per_atom": 24, "magnetic_order": "none"}, "run_times": {"this_property": ["r²SCAN single point with band energies, 2 runs (15 atoms, 50 k-points): 5 s (bands at 8 k-points) and 9 s (bands at 32 k-points) on 4 vCPUs (Intel Xeon).", "r²SCAN single point with band energies, 4 runs (15 atoms, 50 k-points): from 8 s (bands at 211 k-points) to 10 s (bands at 232 k-points) on 16 vCPUs (Intel Xeon), summing to 35 s.", "BoltzTraP2, band interpolation and Boltzmann transport (15 atoms, 3 bands, 443 irreducible k-points): 12 s on 4 vCPUs (Intel Xeon).", "Together these used 11 vCPU-minutes."]}}